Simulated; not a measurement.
{"material": "monolayer GaTe on Tl(10-10)", "family": "contacts to monolayer semiconductors", "design": {"channel": "GaTe", "contact": "Tl", "face": "(10-10)"}, "system": "monolayer GaTe on Tl(10-10)", "channel": "GaTe", "contact": "Tl", "contact_structure": "hcp", "contact_face": "(10-10)", "method": "One unstrained sheet on a slab of the contact, relaxed in r²SCAN+rVV10 by our DFT code, with 0.1 eV of Gaussian smearing, from a structure that the learned potential PET-MAD had chosen and relaxed. The free sheet's HSE06 band edges, with spin–orbit shifts from r²SCAN in VASP, are placed by the electrostatic potential at the sheet's innermost atoms. The values are the cells' weighted mean.", "check_against_measurements": {"summary": "Against published spectra of 18 monolayers on clean conductors (such as those of Bruix et al.), hole barriers were 0.20 eV off (root mean square, and 0.64 at worst), and the change from one channel to another 0.13 eV off, while three monolayer transistors' electron barriers (Xing et al. and Liu et al.) were 0.16 to 0.63 eV under the calculated ones. The change from one contact to another is much less sure: in those spectra it was 0.23 eV off, no better than predicting no change (0.20), and in devices, mostly of thicker flakes that were calculated as one sheet, it was 0.34 eV off against 0.42, a gain that rests on one laboratory's series, with only 5 of 14 large calculated changes measured at half their size or more. One more measured contact gave no result, as its relaxation didn't settle. A later comparison, with one spectrum each of MoSSe, WSSe, PtTe₂, phosphorene, arsenene and PbI₂ (such as that of Sakano et al.), was worse: their hole barriers were 0.38 eV off (0.73 for phosphorene), and a change of channel 0.41 eV, against 0.73 for predicting none. Beyond those, only the dichalcogenides of Mo and W, PtSe₂, InSe and GaSe were compared. The other properties, the metallic compounds and most of the other contacts weren't.", "properties": {"electron barrier": {"bar": "missed, with an error of 0.23 eV in a change of contact in spectra, against 0.20 for predicting no change, though it met the bar in devices and, over all the spectra, for a change of channel", "least_change_taken_as_resolved": "0.45 eV"}, "hole barrier": {"bar": "missed, with an error of 0.23 eV in a change of contact in spectra, against 0.20 for predicting no change, though it met the bar in devices and, over all the spectra, for a change of channel", "least_change_taken_as_resolved": "0.45 eV"}}, "failed": {"a barrier's change between two contacts, against spectra": "an error in a change of 0.23 eV, against a bar of 0.40 and 0.20 for predicting no change, though it beat that against devices"}}, "limits": "This is an ideal, clean and static contact to an undoped sheet, unlike a metal that is evaporated straight onto one. The free sheet's edges are moved rigidly, which leaves out the contact's screening of the gap and the mixing of their states. Barriers read from transistors can be far lower. Only pure Fe, Co and Ni have spin, and no charge density wave is looked for, though a contact's free top layer can relax into one. The sheet can shift one thin slab's work function by up to about 0.3 eV.", "definitions": "The electron barrier is the sheet's conduction edge less the Fermi level, and the hole barrier the Fermi level less its valence edge. The spacing is between the two facing planes of atoms. The work of separation parts the two without letting either relax.", "free_sheet": {"structure": "GaSe type", "lattice_A": [4.064, 4.064], "ionisation_energy_eV": 5.626, "electron_affinity_eV": 3.504}, "values": {"electron_barrier_eV": 0.41, "hole_barrier_eV": 1.713, "work_function_of_slab_underside_eV": 3.675, "vacuum_level_change_on_adding_sheet_eV": 0.258, "rigid_work_of_separation_J_per_m2": 0.348, "spacing_between_outer_planes_A": 3.028}, "cells": [{"contact_thickness": "6 planes", "contact_strains": [0.0033, -0.0074], "area_A2": 114.42, "weight": 0.5, "values": {"electron_barrier_eV": 0.454, "hole_barrier_eV": 1.669, "work_function_of_slab_underside_eV": 3.77, "vacuum_level_change_on_adding_sheet_eV": 0.201, "rigid_work_of_separation_J_per_m2": 0.333, "spacing_between_outer_planes_A": 3.04}, "largest_force_eV_per_A": 0.035, "structure_from_learned_potential": {"cell_A": [[-0.0, 7.039, 0.0], [-16.255, 0.0, 0.0], [0.0, 0.0, 28.872]], "symbols": ["Ga", "Ga", "Te", "Te", "Ga", "Ga", "Te", "Te", "Ga", "Ga", "Te", "Te", "Ga", "Ga", "Te", "Te", "Ga", "Ga", "Te", "Te", "Ga", "Ga", "Te", "Te", "Ga", "Ga", "Te", "Te", "Ga", "Ga", "Te", "Te", "Tl", "Tl", "Tl", "Tl", "Tl", "Tl", "Tl", "Tl", "Tl", "Tl", "Tl", "Tl", "Tl", "Tl", "Tl", "Tl", "Tl", "Tl", "Tl", "Tl", "Tl", "Tl", "Tl", "Tl", "Tl", "Tl", "Tl", "Tl", "Tl", "Tl", "Tl", "Tl", "Tl", "Tl", "Tl", "Tl"], "positions_A": [[-22.714, 6.254, 20.586], [-22.721, 6.244, 18.16], [-22.702, 8.607, 21.839], [-22.705, 8.603, 16.879], [-24.728, 9.797, 20.583], [-24.726, 9.807, 18.157], [-24.735, 12.127, 21.872], [-24.728, 12.121, 16.818], [-18.644, 6.278, 20.582], [-18.646, 6.288, 18.155], [-18.637, 8.607, 21.872], [-18.642, 8.602, 16.818], [-20.658, 9.774, 20.587], [-20.652, 9.763, 18.159], [-20.669, 12.127, 21.839], [-20.665, 12.123, 16.879], [-14.561, 6.268, 20.588], [-14.553, 6.274, 18.162], [-14.576, 8.609, 21.86], [-14.565, 8.604, 16.839], [-16.611, 9.762, 20.58], [-16.613, 9.741, 18.152], [-16.607, 12.124, 21.821], [-16.603, 12.124, 16.91], [-10.506, 6.243, 20.581], [-10.504, 6.222, 18.152], [-10.51, 8.604, 21.821], [-10.51, 8.604, 16.909], [-12.555, 9.788, 20.586], [-12.564, 9.793, 18.159], [-12.54, 12.127, 21.861], [-12.549, 12.123, 16.839], [-10.829, 3.562, 13.816], [-5.427, 3.532, 13.776], [0.0, 3.522, 13.728], [-10.835, 0.003, 13.729], [-5.411, 0.015, 13.776], [-0.015, 0.04, 13.818], [-8.105, 5.304, 13.03], [-2.698, 5.298, 13.002], [-13.578, 5.318, 13.022], [-8.14, 1.784, 13.001], [-2.727, 1.783, 13.024], [-13.514, 1.795, 13.027], [-10.837, 5.279, 10.751], [-5.418, 5.279, 10.751], [0.0, 5.279, 10.751], [-10.837, 1.76, 10.751], [-5.418, 1.76, 10.751], [0.0, 1.76, 10.751], [-8.128, 0.0, 10.042], [-2.709, 0.0, 10.042], [-13.546, 0.0, 10.042], [-8.128, 3.519, 10.042], [-2.709, 3.519, 10.042], [-13.546, 3.519, 10.042], [-10.837, 0.0, 7.806], [-5.418, 0.0, 7.806], [0.0, 0.0, 7.806], [-10.837, 3.519, 7.806], [-5.418, 3.519, 7.806], [0.0, 3.519, 7.806], [-8.128, 1.76, 7.0], [-2.709, 1.76, 7.0], [-13.546, 1.76, 7.0], [-8.128, 5.279, 7.0], [-2.709, 5.279, 7.0], [-13.546, 5.279, 7.0]]}, "structure_after_dft": {"cell_A": [[-0.0, 7.039, 0.0], [-16.255, 0.0, 0.0], [0.0, 0.0, 28.872]], "symbols": ["Ga", "Ga", "Te", "Te", "Ga", "Ga", "Te", "Te", "Ga", "Ga", "Te", "Te", "Ga", "Ga", "Te", "Te", "Ga", "Ga", "Te", "Te", "Ga", "Ga", "Te", "Te", "Ga", "Ga", "Te", "Te", "Ga", "Ga", "Te", "Te", "Tl", "Tl", "Tl", "Tl", "Tl", "Tl", "Tl", "Tl", "Tl", "Tl", "Tl", "Tl", "Tl", "Tl", "Tl", "Tl", "Tl", "Tl", "Tl", "Tl", "Tl", "Tl", "Tl", "Tl", "Tl", "Tl", "Tl", "Tl", "Tl", "Tl", "Tl", "Tl", "Tl", "Tl", "Tl", "Tl"], "positions_A": [[-22.717, 6.259, 20.59], [-22.729, 6.265, 18.156], [-22.701, 8.611, 21.842], [-22.713, 8.63, 16.907], [-24.73, 9.81, 20.606], [-24.724, 9.84, 18.177], [-24.736, 12.142, 21.885], [-24.736, 12.144, 16.827], [-18.645, 6.291, 20.606], [-18.651, 6.322, 18.176], [-18.64, 8.622, 21.885], [-18.641, 8.625, 16.826], [-20.659, 9.777, 20.59], [-20.648, 9.783, 18.155], [-20.675, 12.13, 21.84], [-20.663, 12.15, 16.909], [-14.563, 6.278, 20.596], [-14.55, 6.294, 18.164], [-14.577, 8.617, 21.866], [-14.571, 8.626, 16.855], [-16.613, 9.762, 20.588], [-16.617, 9.764, 18.152], [-16.606, 12.126, 21.822], [-16.615, 12.15, 16.948], [-10.508, 6.242, 20.588], [-10.504, 6.244, 18.152], [-10.514, 8.606, 21.822], [-10.507, 8.631, 16.949], [-12.557, 9.798, 20.597], [-12.571, 9.815, 18.165], [-12.544, 12.136, 21.867], [-12.55, 12.145, 16.854], [-10.823, 3.539, 13.873], [-5.448, 3.513, 13.84], [0.015, 3.492, 13.819], [-10.85, -0.028, 13.819], [-5.389, -0.006, 13.84], [-0.017, 0.02, 13.872], [-8.113, 5.292, 12.938], [-2.693, 5.269, 12.936], [-13.577, 5.286, 12.939], [-8.146, 1.75, 12.936], [-2.724, 1.774, 12.938], [-13.515, 1.764, 12.936], [-10.837, 5.279, 10.873], [-5.418, 5.279, 10.873], [0.0, 5.279, 10.873], [-10.837, 1.76, 10.873], [-5.418, 1.76, 10.873], [0.0, 1.76, 10.873], [-8.128, 0.0, 9.899], [-2.709, 0.0, 9.899], [-13.546, 0.0, 9.899], [-8.128, 3.519, 9.899], [-2.709, 3.519, 9.899], [-13.546, 3.519, 9.899], [-10.837, 0.0, 7.851], [-5.418, 0.0, 7.851], [0.0, 0.0, 7.851], [-10.837, 3.519, 7.851], [-5.418, 3.519, 7.851], [0.0, 3.519, 7.851], [-8.128, 1.76, 6.931], [-2.709, 1.76, 6.931], [-13.546, 1.76, 6.931], [-8.128, 5.279, 6.931], [-2.709, 5.279, 6.931], [-13.546, 5.279, 6.931]]}}, {"contact_thickness": "8 planes", "contact_strains": [0.0033, -0.0074], "area_A2": 114.42, "weight": 0.5, "values": {"electron_barrier_eV": 0.366, "hole_barrier_eV": 1.757, "work_function_of_slab_underside_eV": 3.58, "vacuum_level_change_on_adding_sheet_eV": 0.314, "rigid_work_of_separation_J_per_m2": 0.362, "spacing_between_outer_planes_A": 3.016}, "largest_force_eV_per_A": 0.005, "structure_from_learned_potential": {"cell_A": [[-0.0, 7.039, 0.0], [-16.255, 0.0, 0.0], [0.0, 0.0, 31.991]], "symbols": ["Ga", "Ga", "Te", "Te", "Ga", "Ga", "Te", "Te", "Ga", "Ga", "Te", "Te", "Ga", "Ga", "Te", "Te", "Ga", "Ga", "Te", "Te", "Ga", "Ga", "Te", "Te", "Ga", "Ga", "Te", "Te", "Ga", "Ga", "Te", "Te", "Tl", "Tl", "Tl", "Tl", "Tl", "Tl", "Tl", "Tl", "Tl", "Tl", "Tl", "Tl", "Tl", "Tl", "Tl", "Tl", "Tl", "Tl", "Tl", "Tl", "Tl", "Tl", "Tl", "Tl", "Tl", "Tl", "Tl", "Tl", "Tl", "Tl", "Tl", "Tl", "Tl", "Tl", "Tl", "Tl", "Tl", "Tl", "Tl", "Tl", "Tl", "Tl", "Tl", "Tl", "Tl", "Tl", "Tl", "Tl"], "positions_A": [[-24.064, 2.814, 23.706], [-24.067, 2.826, 21.279], [-24.056, 5.147, 24.99], [-24.062, 5.139, 19.935], [-26.079, 6.31, 23.703], [-26.075, 6.299, 21.276], [-26.09, 8.661, 24.961], [-26.08, 8.659, 19.994], [-19.98, 2.807, 23.708], [-19.971, 2.812, 21.281], [-19.995, 5.146, 24.982], [-19.98, 5.139, 19.953], [-22.029, 6.296, 23.698], [-22.028, 6.274, 21.269], [-22.025, 8.658, 24.941], [-22.024, 8.66, 20.035], [-15.927, 2.777, 23.698], [-15.926, 2.754, 21.27], [-15.93, 5.139, 24.941], [-15.927, 5.14, 20.036], [-17.974, 6.326, 23.706], [-17.984, 6.331, 21.28], [-17.959, 8.665, 24.982], [-17.972, 8.659, 19.952], [-11.875, 2.791, 23.703], [-11.88, 2.78, 21.276], [-11.864, 5.142, 24.961], [-11.872, 5.139, 19.994], [-13.891, 6.334, 23.708], [-13.888, 6.346, 21.281], [-13.898, 8.666, 24.991], [-13.89, 8.658, 19.936], [-10.83, 3.573, 16.92], [-5.444, 3.599, 16.949], [-0.01, 3.556, 16.887], [-10.862, 0.052, 16.919], [-5.422, 0.038, 16.886], [0.005, 0.08, 16.948], [-8.156, 5.365, 16.161], [-2.684, 5.36, 16.145], [-13.566, 5.354, 16.117], [-8.124, 1.832, 16.12], [-2.748, 1.844, 16.139], [-13.529, 1.845, 16.166], [-10.837, 5.279, 13.909], [-5.418, 5.279, 13.909], [0.0, 5.279, 13.909], [-10.837, 1.76, 13.909], [-5.418, 1.76, 13.909], [0.0, 1.76, 13.909], [-8.128, 0.0, 13.086], [-2.709, 0.0, 13.086], [-13.546, 0.0, 13.086], [-8.128, 3.519, 13.086], [-2.709, 3.519, 13.086], [-13.546, 3.519, 13.086], [-10.837, 0.0, 10.928], [-5.418, 0.0, 10.928], [0.0, 0.0, 10.928], [-10.837, 3.519, 10.928], [-5.418, 3.519, 10.928], [0.0, 3.519, 10.928], [-8.128, 1.76, 10.067], [-2.709, 1.76, 10.067], [-13.546, 1.76, 10.067], [-8.128, 5.279, 10.067], [-2.709, 5.279, 10.067], [-13.546, 5.279, 10.067], [-10.837, 1.76, 7.902], [-5.418, 1.76, 7.902], [0.0, 1.76, 7.902], [-10.837, 5.279, 7.902], [-5.418, 5.279, 7.902], [0.0, 5.279, 7.902], [-8.128, 3.519, 7.0], [-2.709, 3.519, 7.0], [-13.546, 3.519, 7.0], [-8.128, 0.0, 7.0], [-2.709, 0.0, 7.0], [-13.546, 0.0, 7.0]]}, "structure_after_dft": {"cell_A": [[-0.0, 7.039, 0.0], [-16.255, 0.0, 0.0], [0.0, 0.0, 31.991]], "symbols": ["Ga", "Ga", "Te", "Te", "Ga", "Ga", "Te", "Te", "Ga", "Ga", "Te", "Te", "Ga", "Ga", "Te", "Te", "Ga", "Ga", "Te", "Te", "Ga", "Ga", "Te", "Te", "Ga", "Ga", "Te", "Te", "Ga", "Ga", "Te", "Te", "Tl", "Tl", "Tl", "Tl", "Tl", "Tl", "Tl", "Tl", "Tl", "Tl", "Tl", "Tl", "Tl", "Tl", "Tl", "Tl", "Tl", "Tl", "Tl", "Tl", "Tl", "Tl", "Tl", "Tl", "Tl", "Tl", "Tl", "Tl", "Tl", "Tl", "Tl", "Tl", "Tl", "Tl", "Tl", "Tl", "Tl", "Tl", "Tl", "Tl", "Tl", "Tl", "Tl", "Tl", "Tl", "Tl", "Tl", "Tl"], "positions_A": [[-24.066, 2.85, 23.636], [-24.071, 2.876, 21.205], [-24.058, 5.179, 24.92], [-24.061, 5.181, 19.854], [-26.078, 6.335, 23.624], [-26.07, 6.34, 21.187], [-26.094, 8.688, 24.875], [-26.082, 8.703, 19.929], [-19.978, 2.837, 23.628], [-19.967, 2.853, 21.194], [-19.996, 5.174, 24.903], [-19.988, 5.182, 19.878], [-22.031, 6.318, 23.622], [-22.033, 6.318, 21.184], [-22.024, 8.685, 24.852], [-22.031, 8.706, 19.976], [-15.927, 2.798, 23.621], [-15.925, 2.798, 21.183], [-15.933, 5.166, 24.851], [-15.927, 5.187, 19.976], [-17.979, 6.357, 23.628], [-17.99, 6.374, 21.194], [-17.962, 8.694, 24.904], [-17.969, 8.701, 19.876], [-11.88, 2.816, 23.624], [-11.888, 2.822, 21.187], [-11.864, 5.169, 24.876], [-11.876, 5.184, 19.927], [-13.891, 6.369, 23.636], [-13.885, 6.395, 21.204], [-13.899, 8.698, 24.919], [-13.897, 8.701, 19.854], [-10.815, 3.495, 16.891], [-5.431, 3.508, 16.897], [-0.009, 3.482, 16.889], [-10.858, -0.025, 16.891], [-5.409, -0.037, 16.889], [0.012, -0.011, 16.897], [-8.14, 5.266, 16.092], [-2.685, 5.253, 16.076], [-13.558, 5.245, 16.06], [-8.117, 1.725, 16.06], [-2.733, 1.734, 16.076], [-13.533, 1.747, 16.091], [-10.837, 5.279, 13.932], [-5.418, 5.279, 13.932], [0.0, 5.279, 13.932], [-10.837, 1.76, 13.932], [-5.418, 1.76, 13.932], [0.0, 1.76, 13.932], [-8.128, 0.0, 13.077], [-2.709, 0.0, 13.077], [-13.546, 0.0, 13.077], [-8.128, 3.519, 13.077], [-2.709, 3.519, 13.077], [-13.546, 3.519, 13.077], [-10.837, 0.0, 11.027], [-5.418, 0.0, 11.027], [0.0, 0.0, 11.027], [-10.837, 3.519, 11.027], [-5.418, 3.519, 11.027], [0.0, 3.519, 11.027], [-8.128, 1.76, 10.147], [-2.709, 1.76, 10.147], [-13.546, 1.76, 10.147], [-8.128, 5.279, 10.147], [-2.709, 5.279, 10.147], [-13.546, 5.279, 10.147], [-10.837, 1.76, 8.079], [-5.418, 1.76, 8.079], [0.0, 1.76, 8.079], [-10.837, 5.279, 8.079], [-5.418, 5.279, 8.079], [0.0, 5.279, 8.079], [-8.128, 3.519, 7.148], [-2.709, 3.519, 7.148], [-13.546, 3.519, 7.148], [-8.128, 0.0, 7.148], [-2.709, 0.0, 7.148], [-13.546, 0.0, 7.148]]}}], "run_times": ["starting structure from the learned potential PET-MAD, 2 runs (68 to 80 atoms): 35 to 44 s each on 16 vCPUs (AMD EPYC).", "r²SCAN+rVV10 relaxation in our DFT code, 2 runs (68 to 80 atoms): 424 to 1,177 s each on 16 vCPUs (AMD EPYC).", "r²SCAN+rVV10 single point in our DFT code, 2 runs (68 to 80 atoms): 125 to 130 s each on 60 vCPUs (AMD EPYC, Intel Xeon).", "r²SCAN+rVV10 single points on the whole and its two parts in our DFT code, 2 runs (68 to 80 atoms): 231 to 253 s each on 16 vCPUs (AMD EPYC)."]}